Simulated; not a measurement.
{"series": "Core levels of the products of the adsorption of compounds of Al on bare RuAl(110)", "what_changes": "the ligands", "about": "These values are gathered from the members' own records, and the series may have further members that aren't given here. A pair of members is compared in the methods that have both. The methods disagree on it if two put it in opposite orders, each by more than any stated margin, and it's otherwise too close to tell if one is within that margin. Signs are counted likewise. A percentage is null where the mean size is within the margin. Agreement between methods doesn't show that they're right.", "quantities": [{"quantity": "Al 2p3/2 binding energy from the Fermi level, in eV", "methods_and_checks": ["Plane-wave PAW DFT in VASP 6.6.1, as the difference of total energies with and without a core hole, corrected on a surface for the hole's periodic images. Each functional takes the same structure, which r²SCAN+rVV10 in our DFT code relaxed, mostly from a learned potential's proposal. Each element's binding energies are tied to one measured line, so the functionals' agreement on their size shows little, and it's their changes between members that test them. The runs have a frozen core, and on our test molecules r²SCAN's 2p shifts of Al, Si, P and S were on average 6 to 7% larger than all-electron PySCF's, by up to 0.6 eV, and some metals' were off by as large a share or more. A small shift whose initial- and final-state parts nearly cancel can be off by a larger one. A member with unlike atoms of an element gives the sort that its note names. Unless the quantity names an element, that atom can be of another element from one member to the next, as the one that binds comes first. Outside metals each face has its own zero, its vacuum level, so a change of binding energy between faces includes that of their potentials, and spectra wouldn't show it as it stands. Members can differ in their site and coverage, and their own records have the known errors."], "members": [{"member": "AlCl3", "note": "2p3/2 of Al in AlCl2, bonded to 2 Cl, and to 2 Ru of the surface; its sort is unchecked against measurements", "r²SCAN": 73.34, "RPBE": 73.32, "PBEsol": 73.29}, {"member": "AlMeCl2", "note": "2p3/2 of Al in CH3AlCl, bonded to C and Cl, and to 2 Ru of the surface; its sort is unchecked against measurements", "r²SCAN": 72.85, "RPBE": 72.88, "PBEsol": 72.86}, {"member": "AlHMe2", "note": "2p3/2 of Al in C2H6Al, bonded to 2 C, and to 2 Ru of the surface; its sort is unchecked against measurements", "r²SCAN": 72.63, "RPBE": 72.68, "PBEsol": 72.66}, {"member": "AlMe2Cl", "note": "2p3/2 of Al in C2H6Al, bonded to 2 C, and to 2 Ru of the surface; its sort is unchecked against measurements", "r²SCAN": 72.59, "RPBE": 72.64, "PBEsol": 72.61}, {"member": "AlMe2(OiPr)", "note": "2p3/2 of Al in C4H10AlO, bonded to O and C, and to 2 Ru of the surface; its sort is unchecked against measurements", "r²SCAN": 72.41, "RPBE": 72.46, "PBEsol": 72.43}], "agreement": {"margin": 0.1, "all methods": {"on_each_member's_sign": {"agree": 5, "disagree": 0}, "on_each_pair's_order": {"agree": 9, "disagree": 0, "too_close_to_tell": 1}}, "RPBE against r²SCAN": {"on_each_member's_sign": {"agree": 5, "disagree": 0}, "on_each_pair's_order": {"agree": 9, "disagree": 0, "too_close_to_tell": 1}, "mean_difference": 0.032, "mean_absolute_difference_as_percent_of_the_mean_size": 0.1, "mean_absolute_difference_in_changes_between_members_as_percent_of_their_mean_size": 7.5}, "PBEsol against r²SCAN": {"on_each_member's_sign": {"agree": 5, "disagree": 0}, "on_each_pair's_order": {"agree": 9, "disagree": 0, "too_close_to_tell": 1}, "mean_difference": 0.006, "mean_absolute_difference_as_percent_of_the_mean_size": 0.0, "mean_absolute_difference_in_changes_between_members_as_percent_of_their_mean_size": 8.0}}}, {"quantity": "shift of the named atom's line from the free molecule's, in eV", "methods_and_checks": ["Plane-wave PAW DFT in VASP 6.6.1, as the difference of total energies with and without a core hole, corrected on a surface for the hole's periodic images. Each functional takes the same structure, which r²SCAN+rVV10 in our DFT code relaxed, mostly from a learned potential's proposal. Each element's binding energies are tied to one measured line, so the functionals' agreement on their size shows little, and it's their changes between members that test them. The runs have a frozen core, and on our test molecules r²SCAN's 2p shifts of Al, Si, P and S were on average 6 to 7% larger than all-electron PySCF's, by up to 0.6 eV, and some metals' were off by as large a share or more. A small shift whose initial- and final-state parts nearly cancel can be off by a larger one. A member with unlike atoms of an element gives the sort that its note names. Unless the quantity names an element, that atom can be of another element from one member to the next, as the one that binds comes first. Outside metals each face has its own zero, its vacuum level, so a change of binding energy between faces includes that of their potentials, and spectra wouldn't show it as it stands. Members can differ in their site and coverage, and their own records have the known errors."], "members": [{"member": "AlCl3", "note": "2p3/2 of Al in AlCl2, bonded to 2 Cl, and to 2 Ru of the surface; counted from free AlCl3's Al bonded to 3 Cl; its sort is unchecked against measurements", "r²SCAN": -4.55, "RPBE": -4.49, "PBEsol": -4.32}, {"member": "AlMeCl2", "note": "2p3/2 of Al in CH3AlCl, bonded to C and Cl, and to 2 Ru of the surface; counted from free AlMeCl2's Al bonded to C and 2 Cl; its sort is unchecked against measurements", "r²SCAN": -3.94, "RPBE": -3.9, "PBEsol": -3.73}, {"member": "AlHMe2", "note": "2p3/2 of Al in C2H6Al, bonded to 2 C, and to 2 Ru of the surface; counted from free AlHMe2's Al bonded to H and 2 C; its sort is unchecked against measurements", "r²SCAN": -2.42, "RPBE": -2.49, "PBEsol": -2.32}, {"member": "AlMe2Cl", "note": "2p3/2 of Al in C2H6Al, bonded to 2 C, and to 2 Ru of the surface; counted from free AlMe2Cl's Al bonded to 2 C and Cl; its sort is unchecked against measurements", "r²SCAN": -3.12, "RPBE": -3.11, "PBEsol": -2.96}, {"member": "AlMe2(OiPr)", "note": "2p3/2 of Al in C4H10AlO, bonded to O and C, and to 2 Ru of the surface; counted from free AlMe2(OiPr)'s Al bonded to O and 2 C; its sort is unchecked against measurements", "r²SCAN": -2.28, "RPBE": -2.3, "PBEsol": -2.15}], "agreement": {"margin": 0.1, "all methods": {"on_each_member's_sign": {"agree": 5, "disagree": 0}, "on_each_pair's_order": {"agree": 10, "disagree": 0}}, "RPBE against r²SCAN": {"on_each_member's_sign": {"agree": 5, "disagree": 0}, "on_each_pair's_order": {"agree": 10, "disagree": 0}, "mean_difference": 0.004, "mean_absolute_difference_as_percent_of_the_mean_size": 1.2, "mean_absolute_difference_in_changes_between_members_as_percent_of_their_mean_size": 5.3}, "PBEsol against r²SCAN": {"on_each_member's_sign": {"agree": 5, "disagree": 0}, "on_each_pair's_order": {"agree": 10, "disagree": 0}, "mean_difference": 0.166, "mean_absolute_difference_as_percent_of_the_mean_size": 5.1, "mean_absolute_difference_in_changes_between_members_as_percent_of_their_mean_size": 5.6}}}, {"quantity": "Cl 2p3/2 binding energy from the Fermi level, in eV", "methods_and_checks": ["Plane-wave PAW DFT in VASP 6.6.1, as the difference of total energies with and without a core hole, corrected on a surface for the hole's periodic images. Each functional takes the same structure, which r²SCAN+rVV10 in our DFT code relaxed, mostly from a learned potential's proposal. Each element's binding energies are tied to one measured line, so the functionals' agreement on their size shows little, and it's their changes between members that test them. The runs have a frozen core, and on our test molecules r²SCAN's 2p shifts of Al, Si, P and S were on average 6 to 7% larger than all-electron PySCF's, by up to 0.6 eV, and some metals' were off by as large a share or more. A small shift whose initial- and final-state parts nearly cancel can be off by a larger one. A member with unlike atoms of an element gives the sort that its note names. Unless the quantity names an element, that atom can be of another element from one member to the next, as the one that binds comes first. Outside metals each face has its own zero, its vacuum level, so a change of binding energy between faces includes that of their potentials, and spectra wouldn't show it as it stands. Members can differ in their site and coverage, and their own records have the known errors."], "members": [{"member": "AlCl3", "note": "2p3/2 of Cl, bonded to Al and 2 Ru of the surface; its sort is unchecked against measurements", "r²SCAN": 198.84, "RPBE": 198.89, "PBEsol": 198.96}, {"member": "AlMeCl2", "note": "2p3/2 of Cl, bonded to Al and 2 Ru of the surface; its sort is unchecked against measurements", "r²SCAN": 198.86, "RPBE": 198.91, "PBEsol": 198.97}, {"member": "AlMe2Cl", "note": "2p3/2 of Cl, bonded to Al and 2 Ru of the surface; its sort is unchecked against measurements", "r²SCAN": 198.85, "RPBE": 198.9, "PBEsol": 198.97}], "agreement": {"margin": 0.1, "all methods": {"on_each_member's_sign": {"agree": 3, "disagree": 0}, "on_each_pair's_order": {"agree": 0, "disagree": 0, "too_close_to_tell": 3}}, "RPBE against r²SCAN": {"on_each_member's_sign": {"agree": 3, "disagree": 0}, "on_each_pair's_order": {"agree": 0, "disagree": 0, "too_close_to_tell": 3}, "mean_difference": 0.05, "mean_absolute_difference_as_percent_of_the_mean_size": 0.0, "mean_absolute_difference_in_changes_between_members_as_percent_of_their_mean_size": null}, "PBEsol against r²SCAN": {"on_each_member's_sign": {"agree": 3, "disagree": 0}, "on_each_pair's_order": {"agree": 0, "disagree": 0, "too_close_to_tell": 3}, "mean_difference": 0.117, "mean_absolute_difference_as_percent_of_the_mean_size": 0.1, "mean_absolute_difference_in_changes_between_members_as_percent_of_their_mean_size": null}}}, {"quantity": "shift from the substrate's own line, of a surface atom that the species has changed, in eV", "methods_and_checks": ["Plane-wave PAW DFT in VASP 6.6.1, as the difference of total energies with and without a core hole, corrected on a surface for the hole's periodic images. Each functional takes the same structure, which r²SCAN+rVV10 in our DFT code relaxed, mostly from a learned potential's proposal. Each element's binding energies are tied to one measured line, so the functionals' agreement on their size shows little, and it's their changes between members that test them. The runs have a frozen core, and on our test molecules r²SCAN's 2p shifts of Al, Si, P and S were on average 6 to 7% larger than all-electron PySCF's, by up to 0.6 eV, and some metals' were off by as large a share or more. A small shift whose initial- and final-state parts nearly cancel can be off by a larger one. A member with unlike atoms of an element gives the sort that its note names. Unless the quantity names an element, that atom can be of another element from one member to the next, as the one that binds comes first. Outside metals each face has its own zero, its vacuum level, so a change of binding energy between faces includes that of their potentials, and spectra wouldn't show it as it stands. Members can differ in their site and coverage, and their own records have the known errors."], "members": [{"member": "AlCl3", "note": "3d5/2 of surface Ru bonded to 6 Al and 4 Ru, and to Al of the species; its sort is unchecked against measurements", "r²SCAN": 0.06, "RPBE": 0.05, "PBEsol": 0.04}, {"member": "AlMeCl2", "note": "3d5/2 of surface Ru bonded to 6 Al and 4 Ru, and to Al of the species; its sort is unchecked against measurements", "r²SCAN": 0.01, "RPBE": 0.0, "PBEsol": 0.0}, {"member": "AlHMe2", "note": "3d5/2 of surface Ru bonded to 6 Al and 4 Ru, and to C and Al of the species; its sort is unchecked against measurements", "r²SCAN": 0.28, "RPBE": 0.25, "PBEsol": 0.24}, {"member": "AlMe2Cl", "note": "3d5/2 of surface Ru bonded to 6 Al and 4 Ru, and to C and Al of the species; its sort is unchecked against measurements", "r²SCAN": 0.24, "RPBE": 0.22, "PBEsol": 0.21}, {"member": "AlMe2(OiPr)", "note": "3d5/2 of surface Ru bonded to 6 Al and 4 Ru, and to C and Al of the species; its sort is unchecked against measurements", "r²SCAN": 0.22, "RPBE": 0.2, "PBEsol": 0.19}], "agreement": {"margin": 0.1, "all methods": {"on_each_member's_sign": {"agree": 3, "disagree": 0, "too_close_to_tell": 2}, "on_each_pair's_order": {"agree": 6, "disagree": 0, "too_close_to_tell": 4}}, "RPBE against r²SCAN": {"on_each_member's_sign": {"agree": 3, "disagree": 0, "too_close_to_tell": 2}, "on_each_pair's_order": {"agree": 6, "disagree": 0, "too_close_to_tell": 4}, "mean_difference": -0.018, "mean_absolute_difference_as_percent_of_the_mean_size": 11.1, "mean_absolute_difference_in_changes_between_members_as_percent_of_their_mean_size": 6.9}, "PBEsol against r²SCAN": {"on_each_member's_sign": {"agree": 3, "disagree": 0, "too_close_to_tell": 2}, "on_each_pair's_order": {"agree": 6, "disagree": 0, "too_close_to_tell": 4}, "mean_difference": -0.026, "mean_absolute_difference_as_percent_of_the_mean_size": 16.0, "mean_absolute_difference_in_changes_between_members_as_percent_of_their_mean_size": 9.7}}}, {"quantity": "C 1s binding energy from the Fermi level, in eV", "methods_and_checks": ["Plane-wave PAW DFT in VASP 6.6.1, as the difference of total energies with and without a core hole, corrected on a surface for the hole's periodic images. Each functional takes the same structure, which r²SCAN+rVV10 in our DFT code relaxed, mostly from a learned potential's proposal. Each element's binding energies are tied to one measured line, so the functionals' agreement on their size shows little, and it's their changes between members that test them. The runs have a frozen core, and on our test molecules r²SCAN's 2p shifts of Al, Si, P and S were on average 6 to 7% larger than all-electron PySCF's, by up to 0.6 eV, and some metals' were off by as large a share or more. A small shift whose initial- and final-state parts nearly cancel can be off by a larger one. A member with unlike atoms of an element gives the sort that its note names. Unless the quantity names an element, that atom can be of another element from one member to the next, as the one that binds comes first. Outside metals each face has its own zero, its vacuum level, so a change of binding energy between faces includes that of their potentials, and spectra wouldn't show it as it stands. Members can differ in their site and coverage, and their own records have the known errors."], "members": [{"member": "AlMeCl2", "note": "1s of C in CH3AlCl, bonded to 3 H and Al; its sort is unchecked against measurements", "r²SCAN": 283.09, "RPBE": 283.2, "PBEsol": 283.21}, {"member": "AlHMe2", "note": "1s of C in C2H6Al, bonded to 3 H and Al, and to Ru of the surface; its sort is unchecked against measurements", "r²SCAN": 283.52, "RPBE": 283.59, "PBEsol": 283.64}, {"member": "AlMe2Cl", "note": "1s of C in C2H6Al, bonded to 3 H and Al, and to Ru of the surface; its sort is unchecked against measurements", "r²SCAN": 283.53, "RPBE": 283.61, "PBEsol": 283.66}, {"member": "AlMe2(OiPr)", "note": "1s of C in CH3, bonded to 3 H, and to 2 Ru of the surface; its sort is unchecked against measurements", "r²SCAN": 283.9, "RPBE": 283.97, "PBEsol": 284.04}], "agreement": {"margin": 0.1, "all methods": {"on_each_member's_sign": {"agree": 4, "disagree": 0}, "on_each_pair's_order": {"agree": 5, "disagree": 0, "too_close_to_tell": 1}}, "RPBE against r²SCAN": {"on_each_member's_sign": {"agree": 4, "disagree": 0}, "on_each_pair's_order": {"agree": 5, "disagree": 0, "too_close_to_tell": 1}, "mean_difference": 0.0825, "mean_absolute_difference_as_percent_of_the_mean_size": 0.0, "mean_absolute_difference_in_changes_between_members_as_percent_of_their_mean_size": 5.3}, "PBEsol against r²SCAN": {"on_each_member's_sign": {"agree": 4, "disagree": 0}, "on_each_pair's_order": {"agree": 5, "disagree": 0, "too_close_to_tell": 1}, "mean_difference": 0.128, "mean_absolute_difference_as_percent_of_the_mean_size": 0.0, "mean_absolute_difference_in_changes_between_members_as_percent_of_their_mean_size": 2.9}}}]}